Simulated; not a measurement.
{"formula": "LaPd2Al10", "space_group": "Fmmm", "property": "orbital make-up of the electronic states", "method": {"name": "r²SCAN, with Löwdin's projections of the states", "program": "our DFT code", "known_error": "In our tests on 61 crystals, our DFT code and VASP agreed within 0.05 eV on a centre and 1 point on a share nine times in ten, but another choice of orbitals often changes a share by 10 to 60% of itself, and typically moves a centre by 0.1 eV, or by 0.3 for an early metal's d and 0.7 for a metal's p."}, "notes": ["Our DFT code projects the states on free atoms' orbitals, made orthogonal by Löwdin's method, and our own script averages over energy, so counts and shares are approximate.", "A shell's centre is the mean energy of the middle 80% of its filled states, over all its element's atoms, and its marks are the means around their 10% and 90% points. Its count includes its share of the bonds, so a formally empty shell has one too.", "Energies are from the Fermi level, and states are counted down to −12 eV, or −17 for La 5d and Al 3p. A shell may have gaps between its marks, so its centre is a mean and needn't be a level. Weight in a distant band can pull a mark far out, and the centre too.", "Densities of states are of both spins, and are converged to about 5%, except beside narrow peaks and in dips. Those at the Fermi level are averaged over about 0.1 eV, so beside a steep edge they take in its tail.", "The rest of the states lies in shells that aren't named, such as most elements' outer s, or in no orbital, as between the atoms. Most metals' empty p shells aren't projected on, so their neighbours' counts and shares take in part of that weight.", "The d shell of La is wide enough to take in part of the neighbours' states, so its weight in the filled states and at the Fermi level can be too high.", "The f shell of La is empty in the free atom, so its count is mixed in from other states, and its weight in the filled states and at the Fermi level depends much on the projection."], "structure": {"cell": {"a": 5.421, "b": 12.528, "c": 13.118}, "sites": [["La", "4a", 0, 0, 0], ["Pd", "8d", 0.25, 0, 0.25], ["Al", "8e", 0.25, 0.25, 0], ["Al", "16m", 0, 0.1095, 0.384], ["Al", "16m", 0, 0.1726, 0.1798]], "relaxed_in": "r²SCAN", "starting_structure": "a calculated one from the Alexandria database"}, "values": {"filled_shells": {"La 5d": {"electrons_per_atom": 2.5, "centre_eV": -2.75, "lower_mark_eV": -6.6, "upper_mark_eV": -0.5}, "La 4f": {"electrons_per_atom": 0.2, "centre_eV": -1.34, "lower_mark_eV": -4.7, "upper_mark_eV": -0.1}, "Pd 4d": {"electrons_per_atom": 9.3, "centre_eV": -4.37, "lower_mark_eV": -6.2, "upper_mark_eV": -2.5}, "Al 3p": {"electrons_per_atom": 2.1, "centre_eV": -4.16, "lower_mark_eV": -8.4, "upper_mark_eV": -1.0}}, "states_at_the_fermi_level_per_eV_per_atom": 0.36, "mean_states_per_eV_per_atom_in_ranges_from_the_fermi_level": {"−1.5 to 0 eV": 0.31, "−0.3 to 0 eV": 0.37, "0 to 0.3 eV": 0.35, "0 to 1.5 eV": 0.44}, "shares_at_the_fermi_level_percent": {"Al 3p": 47, "La 5d": 11, "Pd 4d": 6, "La 4f": 4, "the rest": 32}, "states_at_the_fermi_level_per_eV_per_atom_of_its_element": {"La 5d": 0.54, "La 4f": 0.18, "Pd 4d": 0.14, "Al 3p": 0.22}}, "ground_state": {"method": "r²SCAN", "program": "our DFT code", "energy_above_hull_meV_per_atom": 60, "magnetic_order": "none"}, "notes_on_the_results": {"notes": ["Within 1.5 eV of the Fermi level the density of states, per eV and atom and averaged over about 0.1 eV, is highest (0.55) at the upper end of that range. Within 1.5 eV of the Fermi level it is lowest (0.21) at −0.75 eV."]}, "run_times": {"this_property": ["Our DFT code, r²SCAN single point with density of states (13 atoms, 8×8×8 k-mesh, 14×14×14 k-mesh for the density of states): 34 s on 16 vCPUs (AMD EPYC)."]}}